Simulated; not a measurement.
{"series": "A molecule parts over two of the surface's atoms (the etchant: HF; the surface: AlN(10-10), with one F on each top Al and one H on each top N; the site: 1; the cation's halogens: F; the atoms to which its halves are drawn: Al and N)", "what_changes": "the proton's relay", "about": "These values are gathered from the members' own records, and the series may have further members that aren't given here. A pair of members is compared in the methods that have both. The methods disagree on it if two put it in opposite orders, each by more than any stated margin, and it's otherwise too close to tell if one is within that margin. Signs are counted likewise. A percentage is null where the mean size is within the margin. Agreement between methods doesn't show that they're right.", "quantities": [{"quantity": "the barrier from the lowest earlier minimum on the surface to the saddle, in eV", "methods_and_checks": ["Plane-wave PAW DFT on slabs in VASP 6.6.1, with no zero-point terms. A learned potential proposed the structures, r²SCAN+rVV10 converged them, and any other method is a single point on those. This sort of step hasn't been checked against measurements. Where 17 saddles from the same search were set against experiments, mostly for small molecules on silicon and metals, r²SCAN+rVV10's energy from the gas was off by 0.38 eV on average (70% of their mean size), and too low in 16. These checks, and any counts of repeated searches, are from calculations in our DFT code, another code. The quickest 26 of 28 steps that were searched afresh in both codes had the same sort of outcome, though in one a search found only a part of the path. Their r²SCAN+rVV10 barriers and other energies differed by a mean 0.018 eV (under 2%), and by at most 0.05 eV but for two reaction energies (0.13 and 0.28 eV), whose searches probably found different products. The other 2 weren't compared. RPBE has no dispersion term, so can put a state that dispersion binds, as it does a large adsorbed molecule, far too high. The methods' agreement is therefore also counted without it."], "members": [{"member": "HF", "note": "Its own record lists a doubt. Its path starts after some of the surface's atoms have changed their bonds, whose barrier wasn't calculated. On its path the second molecule reacts by itself, and relays no proton, and the first only takes its place afterwards.", "r²SCAN+rVV10": 1.54, "HSE06-D3(BJ)": 1.7, "rev-vdW-DF2": 1.6, "RPBE": 1.95}, {"member": "H₂O", "note": "In its path's product the new halogen also bridges to a second cation, Al90.", "r²SCAN+rVV10": 2.21, "HSE06-D3(BJ)": 2.45, "rev-vdW-DF2": 2.3, "RPBE": 2.99}, {"member": "none", "note": "Its own record lists a doubt. Its path starts after some of the surface's atoms have changed their bonds, whose barrier wasn't calculated.", "r²SCAN+rVV10": 1.59, "HSE06-D3(BJ)": 1.74, "rev-vdW-DF2": 1.64, "RPBE": 1.96}], "agreement": {"margin": 0.03, "all methods but RPBE": {"on_each_member's_sign": {"agree": 3, "disagree": 0}, "on_each_pair's_order": {"agree": 3, "disagree": 0}}, "all methods": {"on_each_member's_sign": {"agree": 3, "disagree": 0}, "on_each_pair's_order": {"agree": 2, "disagree": 0, "too_close_to_tell": 1}}, "HSE06-D3(BJ) against r²SCAN+rVV10": {"on_each_member's_sign": {"agree": 3, "disagree": 0}, "on_each_pair's_order": {"agree": 3, "disagree": 0}, "mean_difference": 0.183, "mean_absolute_difference_as_percent_of_the_mean_size": 10.3, "mean_absolute_difference_in_changes_between_members_as_percent_of_their_mean_size": 13.4}, "rev-vdW-DF2 against r²SCAN+rVV10": {"on_each_member's_sign": {"agree": 3, "disagree": 0}, "on_each_pair's_order": {"agree": 3, "disagree": 0}, "mean_difference": 0.0667, "mean_absolute_difference_as_percent_of_the_mean_size": 3.7, "mean_absolute_difference_in_changes_between_members_as_percent_of_their_mean_size": 6.0}, "RPBE against r²SCAN+rVV10": {"on_each_member's_sign": {"agree": 3, "disagree": 0}, "on_each_pair's_order": {"agree": 2, "disagree": 0, "too_close_to_tell": 1}, "mean_difference": 0.52, "mean_absolute_difference_as_percent_of_the_mean_size": 29.2, "mean_absolute_difference_in_changes_between_members_as_percent_of_their_mean_size": 61.2}}}, {"quantity": "the largest rise on the whole way from the reactants to the products, any desorption included, in eV", "methods_and_checks": ["Plane-wave PAW DFT on slabs in VASP 6.6.1, with no zero-point terms. A learned potential proposed the structures, r²SCAN+rVV10 converged them, and any other method is a single point on those. This sort of step hasn't been checked against measurements. Where 17 saddles from the same search were set against experiments, mostly for small molecules on silicon and metals, r²SCAN+rVV10's energy from the gas was off by 0.38 eV on average (70% of their mean size), and too low in 16. These checks, and any counts of repeated searches, are from calculations in our DFT code, another code. The quickest 26 of 28 steps that were searched afresh in both codes had the same sort of outcome, though in one a search found only a part of the path. Their r²SCAN+rVV10 barriers and other energies differed by a mean 0.018 eV (under 2%), and by at most 0.05 eV but for two reaction energies (0.13 and 0.28 eV), whose searches probably found different products. The other 2 weren't compared. RPBE has no dispersion term, so can put a state that dispersion binds, as it does a large adsorbed molecule, far too high. The methods' agreement is therefore also counted without it."], "members": [{"member": "HF", "note": "Its own record lists a doubt. Its path starts after some of the surface's atoms have changed their bonds, whose barrier wasn't calculated. On its path the second molecule reacts by itself, and relays no proton, and the first only takes its place afterwards.", "r²SCAN+rVV10": 1.54, "HSE06-D3(BJ)": 1.7, "rev-vdW-DF2": 1.6, "RPBE": 1.95}, {"member": "H₂O", "note": "It includes the relay's own desorption. In r²SCAN+rVV10 its surface after the step lies 1.40 eV above the lowest product found, so a better way to the gas may need up to that much less. In its path's product the new halogen also bridges to a second cation, Al90.", "r²SCAN+rVV10": 2.63, "HSE06-D3(BJ)": 2.75, "rev-vdW-DF2": 2.64, "RPBE": 2.99}, {"member": "none", "note": "Its own record lists a doubt. Its path starts after some of the surface's atoms have changed their bonds, whose barrier wasn't calculated.", "r²SCAN+rVV10": 1.59, "HSE06-D3(BJ)": 1.74, "rev-vdW-DF2": 1.64, "RPBE": 1.96}], "agreement": {"margin": 0.03, "all methods but RPBE": {"on_each_member's_sign": {"agree": 3, "disagree": 0}, "on_each_pair's_order": {"agree": 3, "disagree": 0}}, "all methods": {"on_each_member's_sign": {"agree": 3, "disagree": 0}, "on_each_pair's_order": {"agree": 2, "disagree": 0, "too_close_to_tell": 1}}, "HSE06-D3(BJ) against r²SCAN+rVV10": {"on_each_member's_sign": {"agree": 3, "disagree": 0}, "on_each_pair's_order": {"agree": 3, "disagree": 0}, "mean_difference": 0.143, "mean_absolute_difference_as_percent_of_the_mean_size": 7.5, "mean_absolute_difference_in_changes_between_members_as_percent_of_their_mean_size": 3.7}, "rev-vdW-DF2 against r²SCAN+rVV10": {"on_each_member's_sign": {"agree": 3, "disagree": 0}, "on_each_pair's_order": {"agree": 3, "disagree": 0}, "mean_difference": 0.04, "mean_absolute_difference_as_percent_of_the_mean_size": 2.1, "mean_absolute_difference_in_changes_between_members_as_percent_of_their_mean_size": 4.6}, "RPBE against r²SCAN+rVV10": {"on_each_member's_sign": {"agree": 3, "disagree": 0}, "on_each_pair's_order": {"agree": 2, "disagree": 0, "too_close_to_tell": 1}, "mean_difference": 0.38, "mean_absolute_difference_as_percent_of_the_mean_size": 19.8, "mean_absolute_difference_in_changes_between_members_as_percent_of_their_mean_size": 4.6}}}, {"quantity": "the saddle's energy from the gas, in eV", "methods_and_checks": ["Plane-wave PAW DFT on slabs in VASP 6.6.1, with no zero-point terms. A learned potential proposed the structures, r²SCAN+rVV10 converged them, and any other method is a single point on those. This sort of step hasn't been checked against measurements. Where 17 saddles from the same search were set against experiments, mostly for small molecules on silicon and metals, r²SCAN+rVV10's energy from the gas was off by 0.38 eV on average (70% of their mean size), and too low in 16. These checks, and any counts of repeated searches, are from calculations in our DFT code, another code. The quickest 26 of 28 steps that were searched afresh in both codes had the same sort of outcome, though in one a search found only a part of the path. Their r²SCAN+rVV10 barriers and other energies differed by a mean 0.018 eV (under 2%), and by at most 0.05 eV but for two reaction energies (0.13 and 0.28 eV), whose searches probably found different products. The other 2 weren't compared. RPBE has no dispersion term, so can put a state that dispersion binds, as it does a large adsorbed molecule, far too high. The methods' agreement is therefore also counted without it."], "members": [{"member": "HF", "note": "Its own record lists a doubt. Its path starts after some of the surface's atoms have changed their bonds, whose barrier wasn't calculated. On its path the second molecule reacts by itself, and relays no proton, and the first only takes its place afterwards.", "r²SCAN+rVV10": 0.38, "HSE06-D3(BJ)": 0.72, "rev-vdW-DF2": 0.66, "RPBE": 1.63}, {"member": "H₂O", "note": "In its path's product the new halogen also bridges to a second cation, Al90.", "r²SCAN+rVV10": 0.95, "HSE06-D3(BJ)": 1.32, "rev-vdW-DF2": 1.19, "RPBE": 2.47}, {"member": "none", "note": "Its own record lists a doubt. Its path starts after some of the surface's atoms have changed their bonds, whose barrier wasn't calculated.", "r²SCAN+rVV10": 1.02, "HSE06-D3(BJ)": 1.26, "rev-vdW-DF2": 1.18, "RPBE": 1.81}], "agreement": {"margin": 0.03, "all methods but RPBE": {"on_each_member's_sign": {"agree": 3, "disagree": 0}, "on_each_pair's_order": {"agree": 2, "disagree": 1}}, "all methods": {"on_each_member's_sign": {"agree": 3, "disagree": 0}, "on_each_pair's_order": {"agree": 2, "disagree": 1}}, "HSE06-D3(BJ) against r²SCAN+rVV10": {"on_each_member's_sign": {"agree": 3, "disagree": 0}, "on_each_pair's_order": {"agree": 2, "disagree": 1}, "mean_difference": 0.317, "mean_absolute_difference_as_percent_of_the_mean_size": 40.4, "mean_absolute_difference_in_changes_between_members_as_percent_of_their_mean_size": 20.3}, "rev-vdW-DF2 against r²SCAN+rVV10": {"on_each_member's_sign": {"agree": 3, "disagree": 0}, "on_each_pair's_order": {"agree": 2, "disagree": 0, "too_close_to_tell": 1}, "mean_difference": 0.227, "mean_absolute_difference_as_percent_of_the_mean_size": 28.9, "mean_absolute_difference_in_changes_between_members_as_percent_of_their_mean_size": 18.8}, "RPBE against r²SCAN+rVV10": {"on_each_member's_sign": {"agree": 3, "disagree": 0}, "on_each_pair's_order": {"agree": 2, "disagree": 1}, "mean_difference": 1.19, "mean_absolute_difference_as_percent_of_the_mean_size": 151.5, "mean_absolute_difference_in_changes_between_members_as_percent_of_their_mean_size": 114.1}}}, {"quantity": "the adsorption energy, in eV", "methods_and_checks": ["Plane-wave PAW DFT on slabs in VASP 6.6.1, with no zero-point terms. A learned potential proposed the structures, r²SCAN+rVV10 converged them, and any other method is a single point on those. This sort of step hasn't been checked against measurements. Where 17 saddles from the same search were set against experiments, mostly for small molecules on silicon and metals, r²SCAN+rVV10's energy from the gas was off by 0.38 eV on average (70% of their mean size), and too low in 16. These checks, and any counts of repeated searches, are from calculations in our DFT code, another code. The quickest 26 of 28 steps that were searched afresh in both codes had the same sort of outcome, though in one a search found only a part of the path. Their r²SCAN+rVV10 barriers and other energies differed by a mean 0.018 eV (under 2%), and by at most 0.05 eV but for two reaction energies (0.13 and 0.28 eV), whose searches probably found different products. The other 2 weren't compared. RPBE has no dispersion term, so can put a state that dispersion binds, as it does a large adsorbed molecule, far too high. The methods' agreement is therefore also counted without it."], "members": [{"member": "HF", "note": "Its own record lists a doubt. Its path starts after some of the surface's atoms have changed their bonds, whose barrier wasn't calculated. On its path the second molecule reacts by itself, and relays no proton, and the first only takes its place afterwards.", "r²SCAN+rVV10": -1.16, "HSE06-D3(BJ)": -0.97, "rev-vdW-DF2": -0.95, "RPBE": -0.32}, {"member": "H₂O", "note": "In its path's product the new halogen also bridges to a second cation, Al90.", "r²SCAN+rVV10": -1.27, "HSE06-D3(BJ)": -1.12, "rev-vdW-DF2": -1.11, "RPBE": -0.52}, {"member": "none", "note": "Its own record lists a doubt. Its path starts after some of the surface's atoms have changed their bonds, whose barrier wasn't calculated.", "r²SCAN+rVV10": -0.57, "HSE06-D3(BJ)": -0.48, "rev-vdW-DF2": -0.46, "RPBE": -0.15}], "agreement": {"margin": 0.03, "all methods but RPBE": {"on_each_member's_sign": {"agree": 3, "disagree": 0}, "on_each_pair's_order": {"agree": 3, "disagree": 0}}, "all methods": {"on_each_member's_sign": {"agree": 3, "disagree": 0}, "on_each_pair's_order": {"agree": 3, "disagree": 0}}, "HSE06-D3(BJ) against r²SCAN+rVV10": {"on_each_member's_sign": {"agree": 3, "disagree": 0}, "on_each_pair's_order": {"agree": 3, "disagree": 0}, "mean_difference": 0.143, "mean_absolute_difference_as_percent_of_the_mean_size": 14.3, "mean_absolute_difference_in_changes_between_members_as_percent_of_their_mean_size": 14.3}, "rev-vdW-DF2 against r²SCAN+rVV10": {"on_each_member's_sign": {"agree": 3, "disagree": 0}, "on_each_pair's_order": {"agree": 3, "disagree": 0}, "mean_difference": 0.16, "mean_absolute_difference_as_percent_of_the_mean_size": 16.0, "mean_absolute_difference_in_changes_between_members_as_percent_of_their_mean_size": 14.3}, "RPBE against r²SCAN+rVV10": {"on_each_member's_sign": {"agree": 3, "disagree": 0}, "on_each_pair's_order": {"agree": 3, "disagree": 0}, "mean_difference": 0.67, "mean_absolute_difference_as_percent_of_the_mean_size": 67.0, "mean_absolute_difference_in_changes_between_members_as_percent_of_their_mean_size": 60.0}}}, {"quantity": "the reaction energy, in eV", "methods_and_checks": ["Plane-wave PAW DFT on slabs in VASP 6.6.1, with no zero-point terms. A learned potential proposed the structures, r²SCAN+rVV10 converged them, and any other method is a single point on those. This sort of step hasn't been checked against measurements. Where 17 saddles from the same search were set against experiments, mostly for small molecules on silicon and metals, r²SCAN+rVV10's energy from the gas was off by 0.38 eV on average (70% of their mean size), and too low in 16. These checks, and any counts of repeated searches, are from calculations in our DFT code, another code. The quickest 26 of 28 steps that were searched afresh in both codes had the same sort of outcome, though in one a search found only a part of the path. Their r²SCAN+rVV10 barriers and other energies differed by a mean 0.018 eV (under 2%), and by at most 0.05 eV but for two reaction energies (0.13 and 0.28 eV), whose searches probably found different products. The other 2 weren't compared. RPBE has no dispersion term, so can put a state that dispersion binds, as it does a large adsorbed molecule, far too high. The methods' agreement is therefore also counted without it. A relay comes back unchanged, so it can't change this energy. Any differences here only show which forms of the surface and the product each case's search found."], "members": [{"member": "HF", "note": "Its own record lists a doubt. Its path starts after some of the surface's atoms have changed their bonds, whose barrier wasn't calculated. On its path the second molecule reacts by itself, and relays no proton, and the first only takes its place afterwards.", "r²SCAN+rVV10": -0.03, "HSE06-D3(BJ)": 0.22, "rev-vdW-DF2": 0.16, "RPBE": 0.69}, {"member": "H₂O", "note": "It's to the lowest product found, which is at another bond or site than the path. The path's own is +1.37 eV in r²SCAN+rVV10.", "r²SCAN+rVV10": -0.03, "HSE06-D3(BJ)": 0.22, "rev-vdW-DF2": 0.17, "RPBE": 0.7}, {"member": "none", "note": "Its own record lists a doubt. Its path starts after some of the surface's atoms have changed their bonds, whose barrier wasn't calculated. Its path ends as *AlF–F + H (on 1 N).", "r²SCAN+rVV10": -0.03, "HSE06-D3(BJ)": 0.22, "rev-vdW-DF2": 0.17, "RPBE": 0.7}], "agreement": {"margin": 0.03, "all methods but RPBE": {"on_each_member's_sign": {"agree": 0, "disagree": 0, "too_close_to_tell": 3}, "on_each_pair's_order": {"agree": 0, "disagree": 0, "too_close_to_tell": 3}}, "all methods": {"on_each_member's_sign": {"agree": 0, "disagree": 0, "too_close_to_tell": 3}, "on_each_pair's_order": {"agree": 0, "disagree": 0, "too_close_to_tell": 3}}, "HSE06-D3(BJ) against r²SCAN+rVV10": {"on_each_member's_sign": {"agree": 0, "disagree": 0, "too_close_to_tell": 3}, "on_each_pair's_order": {"agree": 0, "disagree": 0, "too_close_to_tell": 3}, "mean_difference": 0.25, "mean_absolute_difference_as_percent_of_the_mean_size": null, "mean_absolute_difference_in_changes_between_members_as_percent_of_their_mean_size": null}, "rev-vdW-DF2 against r²SCAN+rVV10": {"on_each_member's_sign": {"agree": 0, "disagree": 0, "too_close_to_tell": 3}, "on_each_pair's_order": {"agree": 0, "disagree": 0, "too_close_to_tell": 3}, "mean_difference": 0.197, "mean_absolute_difference_as_percent_of_the_mean_size": null, "mean_absolute_difference_in_changes_between_members_as_percent_of_their_mean_size": null}, "RPBE against r²SCAN+rVV10": {"on_each_member's_sign": {"agree": 0, "disagree": 0, "too_close_to_tell": 3}, "on_each_pair's_order": {"agree": 0, "disagree": 0, "too_close_to_tell": 3}, "mean_difference": 0.727, "mean_absolute_difference_as_percent_of_the_mean_size": null, "mean_absolute_difference_in_changes_between_members_as_percent_of_their_mean_size": null}}}]}